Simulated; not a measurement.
{"formula": "Mg4B6O13", "space_group": "I-43m", "property": "band gap", "method": {"name": "HSE06, without phonons or spin–orbit coupling, but for the values that name the coupling", "program": "dft"}, "structure": {"cell": {"a": 7.48}, "sites": [["Mg", "8c", 0.1552, 0.1552, 0.1552], ["B", "12d", 0.25, 0.5, 0], ["O", "2a", 0, 0, 0], ["O", "24g", 0.1408, 0.1408, 0.4164]], "relaxed_in": "r²SCAN", "starting_structure": "a guess, made by putting other elements into another crystal's structure, and relaxing or resizing it with learned potentials"}, "values": {"band_gap_eV": 6.74, "gap_type": "indirect", "valence_top_at": "N", "conduction_bottom_at": "Γ", "least_direct_gap_eV": 6.96, "least_direct_gap_at": "Γ", "band_gap_with_spin_orbit_eV": 6.74}, "ground_state": {"method": "r²SCAN", "program": "dft", "energy_above_hull_meV_per_atom": 19, "band_gap_eV": 5.57, "magnetic_order": "none"}, "notes_on_the_results": {"notes": ["Spin–orbit coupling doesn't change the gap in r²SCAN on this structure, and so is taken not to change HSE06's."], "on_the_method": {"known_error": "In our tests on 19 crystals other than halides to which it gave over 6 eV, HSE06 missed the measured gap, mostly an edge of absorption, by 0.65 eV on average, and was usually too narrow."}}, "run_times": {"this_property": ["HSE06 single point with band energies (23 atoms, 3×3×3 k-mesh, bands at 3 k-points): 27 s on 16 vCPUs (AMD EPYC).", "r²SCAN+SOC single point with band energies (23 atoms, 4×4×4 k-mesh, with a search for the band edges over many further k-points): 28 s on 16 vCPUs (AMD EPYC).", "Together these used 15 vCPU-minutes.", "Of these, the runs added for a study of the band edges with spin–orbit coupling (methods run: r²SCAN+SOC) used 7.5 vCPU-minutes.", "A calculation may also rest on runs that weren't added for it."]}}